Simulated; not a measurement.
{"formula": "CaLaON", "space_group": "P4/mmm", "property": "electric field gradients and quadrupole couplings", "method": {"name": "r²SCAN", "program": "dft", "known_error": "In our tests on 74 crystals, 83 quadrupole couplings of various elements lay typically 10% from the measured ones, and within 25% four times in five, though small ones can be far off."}, "notes": ["The gradients are for atoms at rest. Vzz is the tensor's principal value of largest size. A coupling is the size of eQVzz/h, for the isotope's tabulated quadrupole moment Q (Stone, IAEA, INDC(NDS)-0833, 2021)."], "caution": "The crystal's structure or ground state is in some doubt; see the notes after the results.", "values": {"sites": {"Ca": {"Vzz_1e21_V_per_m2": -4.28, "asymmetry": 0.0, "isotope": "43Ca", "quadrupole_coupling_size_MHz": 4.22, "highest_NQR_line_MHz": 0.905}, "La": {"Vzz_1e21_V_per_m2": 9.67, "asymmetry": 0.0, "isotope": "139La", "quadrupole_coupling_size_MHz": 48.2, "highest_NQR_line_MHz": 10.3}, "O": {"Vzz_1e21_V_per_m2": -3.26, "asymmetry": 0.0, "isotope": "17O", "quadrupole_coupling_size_MHz": 2.02, "highest_NQR_line_MHz": 0.605}, "N": {"Vzz_1e21_V_per_m2": 2.32, "asymmetry": 0.0, "Vzz_axis": "along c (towards a neighbouring Ca)", "isotope": "14N", "quadrupole_coupling_size_MHz": 1.15, "highest_NQR_line_MHz": 0.861}}}, "structure": {"cell": {"a": 3.636, "c": 5.03}, "sites": [["Ca", "1a", 0, 0, 0], ["La", "1d", 0.5, 0.5, 0.5], ["O", "1c", 0.5, 0.5, 0], ["N", "1b", 0, 0, 0.5]], "relaxed_in": "r²SCAN", "starting_structure": "a calculated one from the Open Quantum Materials Database"}, "ground_state": {"method": "r²SCAN", "program": "dft", "energy_above_hull_meV_per_atom": 71, "magnetic_order": "none"}, "notes_on_the_results": {"notes": ["By Löwdin's projections, N's p orbital along the axis of Vzz holds 1.39 electrons, and the two across it 1.42 each on average. These counts move charge from anions to cations, so they compare only between sites with like neighbours, and to about 0.03 electron. In our tests an imbalance of under 0.2 electron followed the gradient poorly.", "The remaining notes are on the crystal's structure and ground state.", "The crystal's relaxation moved far from the starting structure.", "The crystal's relaxation began in space group Pmma with 8 atoms in the primitive cell, and ended within 0.03 Å of the higher symmetry of space group P4/mmm.", "In r²SCAN, a gap as narrow as this crystal's is often half the real one, or less."]}, "run_times": {"this_property": ["r²SCAN single point with electric field gradients (4 atoms, 576 k-points): 10 s on 4 vCPUs (Intel Xeon).", "r²SCAN single point (4 atoms, 576 k-points): 11 s on 4 vCPUs (Intel Xeon).", "Together these used 84 vCPU-seconds."]}}